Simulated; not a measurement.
{"formula": "PdRuO4", "space_group": "Cmmm", "property": "electric field gradients and quadrupole couplings", "method": {"name": "r²SCAN", "program": "dft", "known_error": "In our tests on 74 crystals, none a known magnet or with a U, 83 quadrupole couplings lay typically 10% from the measured ones, but small ones can be far off, and in four salts with nearly degenerate d orbitals Fe's Mössbauer splittings were mostly 1.6 to 3 times too large."}, "notes": ["The gradients are for atoms at rest. Vzz is the tensor's principal value of largest size. A coupling is the size of eQVzz/h, for the isotope's tabulated quadrupole moment Q (Stone, IAEA, INDC(NDS)-0833, 2021). A site's number counts its element's sites in the structure's order.", "The gradients are those of the magnetic state, whose order, uneven filling of the orbitals or slight distortion can give a site a gradient or an asymmetry that the structure's symmetry forbids. Where it makes a site's atoms differ, the largest is given. An NQR line leaves out the hyperfine field of that order, which would split it.", "The remaining notes are on the crystal's structure and ground state.", "Without a U, r²SCAN can turn an insulating oxide or halide with moments into a metal.", "r²SCAN can give a metal moments that are too large, or that the real one lacks, and can choose the wrong order."], "caution": "Some of these results are doubtful; see the notes after them.", "structure": {"cell": {"a": 6.417, "b": 6.397, "c": 3.11}, "sites": [["Pd", "2a", 0, 0, 0], ["Ru", "2c", 0.5, 0, 0.5], ["O", "4h", 0.1975, 0, 0.5], ["O", "4i", 0, 0.3119, 0]], "relaxed_in": "r²SCAN", "starting_structure": "a calculated one from the Open Quantum Materials Database"}, "values": {"sites": {"Pd": {"Vzz_1e21_V_per_m2": null}, "Ru": {"Vzz_1e21_V_per_m2": 8.27, "asymmetry": 0.41, "isotope": "101Ru", "quadrupole_coupling_size_MHz": 92.0, "highest_NQR_line_MHz": 26.8}, "O1": {"Vzz_1e21_V_per_m2": -15.2, "asymmetry": 0.1, "Vzz_axis": "along b", "isotope": "17O", "quadrupole_coupling_size_MHz": 9.4, "highest_NQR_line_MHz": 2.81}, "O2": {"Vzz_1e21_V_per_m2": -9.11, "asymmetry": 0.71, "Vzz_axis": "along a", "isotope": "17O", "quadrupole_coupling_size_MHz": 5.64, "highest_NQR_line_MHz": 1.56}}}, "ground_state": {"method": "r²SCAN", "program": "dft", "energy_above_hull_meV_per_atom": 0, "magnetic_order": "antiferromagnetic"}, "notes_on_the_results": {"notes": ["In 10²¹ V/m², Vzz comes out as +4.99 (asymmetry 0.96) at Pd. That isn't given as a value, since it's what is left of large parts that cancel, on which our codes have disagreed.", "By Löwdin's projections, O1's p orbital along the axis of Vzz holds 1.85 electrons, and the two across it 1.51 each on average; O2's p orbital along the axis of Vzz holds 1.75 electrons, and the two across it 1.55 each on average. These counts move charge from anions to cations, so they compare only between sites with like neighbours, and to about 0.03 electron. In our tests such counts followed large changes of a gradient, but not always those of about 10%.", "At Ru, a coarser mesh of k-points may change the gradient by up to a quarter, or by 0.04 × 10²¹ V/m² where it is small.", "Where the asymmetry is near 1, Vzz's sign and axis say little.", "The remaining notes are on the crystal's structure and ground state.", "The ground state leaves out spin–orbit coupling, which is strong on Ru, and can change or remove the moments, and with them the order and any gap."]}, "run_times": {"this_property": ["r²SCAN single point with electric field gradients, 2 runs (12 atoms, spin-polarised): 24 s (9×9×9 k-mesh) and 51 s (1,372 k-points) on 16 vCPUs (AMD EPYC).", "r²SCAN single point (12 atoms, 9×9×9 k-mesh, spin-polarised): 37 s on 16 vCPUs (AMD EPYC).", "Together these used 30 vCPU-minutes."]}}